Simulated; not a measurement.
{"formula": "Pb4Zn2Si3O11(SO4)", "space_group": "P2_1", "property": "elastic stiffness", "method": {"name": "r²SCAN, from the stresses under strains of about 1% with the atoms relaxed, at 0 K", "program": "dft", "known_error": "In our tests of r²SCAN on semiconductors and insulators without moments, the bulk modulus was typically 6% from the measured one (167 crystals), and the shear modulus 4%, mostly too high (57)."}, "notes": ["The constants are the independent ones, in Voigt's notation, with x along a and y in the plane of a and b.", "The first three moduli are a polycrystal's, as Hill's means of Reuss's and Voigt's bounds, and they give the sound speeds and the Debye temperature. The hydrostatic bulk modulus is a single crystal's, in the limit of zero pressure. The minimum conductivity is Cahill's estimate of what vibrations alone would carry in the same solid fully disordered, at high temperature, and isn't the crystal's.", "An elastically stable crystal can still have unstable vibrations.", "The values leave out spin–orbit coupling.", "The remaining notes are on the crystal's structure and ground state.", "The gap in r²SCAN is typically 20 to 30% too narrow, by our tests.", "With spin–orbit coupling a gap in r²SCAN is usually too narrow, so it needn't be nearer the real one than the gap without."], "caution": "The crystal's structure or ground state is in some doubt; see the notes after the results.", "structure": {"cell": {"a": 11.342, "b": 5.259, "c": 12.631, "beta": 108.06}, "sites": [["Pb", "2a", 0.0434, 0, 0.386], ["Pb", "2a", 0.2335, 0.3416, 0.9378], ["Pb", "2a", 0.3161, 0.47, 0.6285], ["Pb", "2a", 0.3483, 0.4561, 0.2832], ["Zn", "2a", 0.1398, 0.9343, 0.1127], ["Zn", "2a", 0.4199, 0.9618, 0.8534], ["Si", "2a", 0.0148, 0.4361, 0.1551], ["Si", "2a", 0.1386, 0.0122, 0.6837], ["Si", "2a", 0.4232, 0.9726, 0.1244], ["S", "2a", 0.3525, 0.9422, 0.468], ["O", "2a", 0.0216, 0.0449, 0.7355], ["O", "2a", 0.0288, 0.1318, 0.1688], ["O", "2a", 0.097, 0.1861, 0.5718], ["O", "2a", 0.1008, 0.0239, 0.9527], ["O", "2a", 0.1426, 0.5759, 0.1531], ["O", "2a", 0.1552, 0.7158, 0.6605], ["O", "2a", 0.2608, 0.1399, 0.7734], ["O", "2a", 0.2631, 0.7261, 0.4299], ["O", "2a", 0.283, 0.1829, 0.4304], ["O", "2a", 0.3072, 0.0866, 0.1616], ["O", "2a", 0.3872, 0.0405, 0.9919], ["O", "2a", 0.3962, 0.9358, 0.5921], ["O", "2a", 0.4383, 0.6691, 0.1495], ["O", "2a", 0.4487, 0.6234, 0.8102], ["O", "2a", 0.4542, 0.9185, 0.4203]], "relaxed_in": "r²SCAN", "starting_structure": "a measured one from the Crystallography Open Database"}, "values": {"bulk_modulus_GPa": 54.4, "shear_modulus_GPa": 26.9, "young_modulus_GPa": 69.4, "poisson_ratio": 0.29, "elastically_stable": true, "elastic_constants_GPa": {"C11": 101, "C12": 28.1, "C13": 39.1, "C22": 79.2, "C23": 38.3, "C33": 104, "C44": 20.6, "C55": 31.2, "C66": 30.6, "C15": 5.4, "C25": -1.6, "C35": -3.5, "C46": -9.3}, "density_g_per_cm3": 6.1, "hydrostatic_bulk_modulus_GPa": 53.7, "bulk_modulus_bounds_GPa": [53.7, 55.1], "shear_modulus_bounds_GPa": [25.5, 28.4], "universal_anisotropy_index": 0.61, "bulk_over_shear_modulus": 2.02, "young_moduli_along_x_y_z_GPa": [82.2, 62.9, 77.8], "linear_compressibilities_along_x_y_z_per_TPa": [5.88, 8.47, 4.28], "longitudinal_sound_speed_km_per_s": 3.85, "transverse_sound_speed_km_per_s": 2.1, "mean_sound_speed_km_per_s": 2.34, "debye_temperature_K": 287, "minimum_lattice_thermal_conductivity_W_per_m_K": 0.76}, "measured": ["Measured: density 6.07 g/cm³ (queitite)."], "ground_state": {"method": "r²SCAN", "program": "dft", "energy_above_hull_meV_per_atom": 0, "magnetic_order": "none"}, "notes_on_the_results": {"notes": ["The remaining notes are on the crystal's structure and ground state.", "The ground state's band edges weren't searched for again with spin–orbit coupling, so its gap with that may be too wide."]}, "run_times": {"this_property": ["r²SCAN relaxation in a fixed cell for the elastic constants, 9 runs (50 atoms, 30 k-points): from 30 s (1 step) to 3.8 min (8 steps) on 16 vCPUs (Intel Xeon), summing to 20 min."]}}